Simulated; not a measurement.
{"formula": "LiCaPaS4", "space_group": "Imma", "property": "effective masses", "method": {"name": "r²SCAN+rVV10 without spin–orbit coupling or phonons, as the bare bands' conductivity masses, averaged over each edge's carriers at 300 K", "program": "The DFT code and BoltzTraP2 26.3.1"}, "notes": ["A carrier's mass is the harmonic mean over directions.", "The distance to the next band is the least at one k-point, among the states within 0.1 eV of the edge.", "Values are capped at 50 mₑ. A heavier mass is only rough, and the interpolation's noise can make it far too light.", "In reality an actinide's 5f bands are much changed by spin–orbit coupling and by correlation, which are left out, so the figures for any edge that is made of them are only a rough guide.", "Coordinates of k are in the reciprocal axes of the conventional cell.", "The remaining notes are on the crystal's structure and ground state.", "Few compounds of Pa have been made, so a missing competing phase is likelier than usual.", "The gap in r²SCAN+rVV10 is typically 20 to 30% too narrow, by our tests.", "With spin–orbit coupling a gap in r²SCAN+rVV10 is usually too narrow, so it needn't be nearer the real one than the gap without."], "caution": "Some of these results are doubtful; see the notes after them.", "structure": {"cell": {"a": 7.812, "b": 8.121, "c": 11.122}, "sites": [["Li", "4e", 0, 0.25, 0.6457], ["Ca", "4c", 0.25, 0.25, 0.25], ["Pa", "4a", 0, 0, 0], ["S", "8h", 0, 0.006, 0.2317], ["S", "8i", 0.2275, 0.25, 0.9969]], "relaxed_in": "r²SCAN+rVV10", "starting_structure": "a calculated one from the Alexandria database"}, "values": {"electron_mass_mₑ": 7.3, "electron_masses_by_direction_mₑ": {"along b": 3.1, "along a": 12, "along c": "over 50"}, "electron_density_of_states_mass_mₑ": 11, "effective_density_of_conduction_states_at_300_K_per_cm3": 8.8e+20, "conduction_bottom_at": "zone-boundary point k = (0, 0, 1)", "distance_to_the_next_conduction_band_eV": 0.05, "hole_mass_mₑ": 1.9, "hole_masses_by_direction_mₑ": {"along a": 0.93, "along b": 3.5, "along c": 3.8}, "hole_density_of_states_mass_mₑ": 2.3, "effective_density_of_valence_states_at_300_K_per_cm3": 8.8e+19, "valence_top_at": "zone-boundary point k = (0, 0, 1)", "distance_to_the_next_valence_band_eV": 0.38}, "ground_state": {"method": "r²SCAN+rVV10", "program": "dft", "energy_above_hull_meV_per_atom": 46, "magnetic_order": "none"}, "notes_on_the_results": {"notes": ["Electrons, whose edge lies at the zone-boundary point k = (0, 0, 1): 3.12 mₑ along b, 11.6 along a and over 600 along c, with a harmonic mean of 7.34. Their density-of-states mass, with all bands and valleys, is 10.7 mₑ. At the edge's own wavevector, the next band lies 0.08 eV higher. Among the states within 0.1 eV of the edge, that vertical distance falls to about 0.05 eV.", "With spin–orbit coupling the conduction bottom is at Γ, so the electrons' masses may differ from these."], "on_the_method": {"known_error": "We have no test on bands as narrow as its electrons', whose masses depend strongly on the functional, and whose real carriers often hop as small polarons."}}, "run_times": {"this_property": ["r²SCAN+rVV10 single point with band energies, 5 runs (14 atoms, 3×3×3 k-mesh): from 7 s (bands at 190 k-points) to 16 s (bands at 255 k-points) on 16 vCPUs, summing to 55 s.", "r²SCAN+rVV10 single point with band energies (14 atoms, 3×3×3 k-mesh, bands at 23 k-points): 23 s on 4 vCPUs (Intel Xeon).", "BoltzTraP2, band interpolation and Boltzmann transport (14 atoms, 11 bands, 466 irreducible k-points): 13 s on 4 vCPUs (AMD EPYC).", "Together these used 17 vCPU-minutes."]}}